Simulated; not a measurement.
{"formula": "Sr2CuTaO6", "space_group": "Fm-3m", "property": "electric field gradients and quadrupole couplings", "method": {"name": "r²SCAN", "program": "dft", "known_error": "In our tests on 74 crystals, none a known magnet or with a U, 83 quadrupole couplings lay typically 10% from the measured ones, but small ones can be far off, and in four salts with nearly degenerate d orbitals Fe's Mössbauer splittings were mostly 1.6 to 3 times too large."}, "notes": ["The gradients are for atoms at rest. Vzz is the tensor's principal value of largest size. A coupling is the size of eQVzz/h, for the isotope's tabulated quadrupole moment Q (Stone, IAEA, INDC(NDS)-0833, 2021).", "Spin–orbit coupling is left out, which can move the gradients at and beside Ta. In our tests it moved some heavy elements' by next to nothing, and Bi's in Bi₂Se₃ by over half.", "The gradients are those of the magnetic state, whose order, uneven filling of the orbitals or slight distortion can give a site a gradient or an asymmetry that the structure's symmetry forbids. Where it makes a site's atoms differ, the largest is given. An NQR line leaves out the hyperfine field of that order, which would split it.", "The remaining notes are on the crystal's structure and ground state.", "r²SCAN can choose the wrong magnetic order, or give one to a crystal that really has none."], "caution": "The crystal's structure or ground state is in some doubt; see the notes after the results.", "structure": {"cell": {"a": 7.874}, "sites": [["Sr", "8c", 0.25, 0.25, 0.25], ["Cu", "4a", 0, 0, 0], ["Ta", "4b", 0.5, 0.5, 0.5], ["O", "24e", 0.25, 0, 0]], "relaxed_in": "r²SCAN", "starting_structure": "a calculated one from the Open Quantum Materials Database"}, "values": {"sites": {"Sr": {"Vzz_1e21_V_per_m2": 0.0}, "Cu": {"Vzz_1e21_V_per_m2": 0.026, "asymmetry": 0.0, "isotope": "63Cu", "quadrupole_coupling_size_MHz": 0.136, "highest_NQR_line_MHz": 0.068}, "Ta": {"Vzz_1e21_V_per_m2": -0.26, "asymmetry": 0.0, "isotope": "181Ta", "quadrupole_coupling_size_MHz": 19.7, "highest_NQR_line_MHz": 4.21}, "O": {"Vzz_1e21_V_per_m2": 6.47, "asymmetry": 0.0, "Vzz_axis": "along ⟨100⟩ (along its bonds to Cu and Ta)", "isotope": "17O", "quadrupole_coupling_size_MHz": 4.01, "highest_NQR_line_MHz": 1.2}}}, "ground_state": {"method": "r²SCAN", "program": "dft", "energy_above_hull_meV_per_atom": 29, "magnetic_order": "antiferromagnetic"}, "notes_on_the_results": {"notes": ["Among the atoms of O, Vzz lies along 3 different directions.", "By Löwdin's projections, O's p orbital along the axis of Vzz holds 1.57 electrons, and the two across it 1.71 each on average. These counts move charge from anions to cations, so they compare only between sites with like neighbours, and to about 0.03 electron. In our tests an imbalance of under 0.2 electron followed the gradient poorly.", "The remaining notes are on the crystal's structure and ground state.", "Without a U, the gap in r²SCAN of a compound with moments on an open d shell can be several times too narrow."]}, "run_times": {"this_property": ["r²SCAN single point with electric field gradients (20 atoms, 196 k-points, spin-polarised): 21 s on 16 vCPUs (AMD EPYC).", "r²SCAN single point (20 atoms, 196 k-points, spin-polarised): 20 s on 16 vCPUs (AMD EPYC).", "Together these used 11 vCPU-minutes."]}}